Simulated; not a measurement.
{"property": "capture of carriers at a defect's level", "host": "β-Si₃N₄", "formula": "Si3N4", "space_group": "P6_3/m", "defect": "an interstitial N", "symbol": "N_i", "level": "(-2/-3)", "method": "Every value is calculated by DFT, and not measured, in our plane-wave PAW DFT code. Each is under its method's name: the screened hybrid HSE06; DD-r²SCAN, which is r²SCAN with a share of 1/ε∞ = 0.248 of unscreened exact exchange; the middle-range hybrid HISS; or plain r²SCAN, whose gap is too narrow. The cell has 168 sites, on r²SCAN's lattice, with one mean-value k-point and smooth cutoffs centred on 480 eV (HSE06 and HISS) and 510 eV (DD-r²SCAN and r²SCAN). Each charge's start came from a search of many sites, shapes and spins in r²SCAN and HSE06. HSE06 relaxed those starts. To find two states that a downhill path joins, one charge's structure is then given the other charge and relaxed. Each method relaxed both states at those spins, and followed each along the line through the minima, with closed shells kept unpolarised. Lower electronic states were searched for at both minima's structures, and not at the other points. The points take a looser SCF tolerance than the default, which moved a test's energy by under 0.2 meV. Where the carrier leaves its orbital on the defect, the difference of the two curves is extended as a straight line. Levels have Kumagai and Oba's correction (Phys. Rev. B 89, 195205), and count from that method's own band edges. The ions beyond the cell are added, as a second vibration that a point charge displaces, to the relaxation energies, Huang–Rhys factors, light, barriers and cross-sections. Cross-sections follow Alkauskas, Yan and Van de Walle (Phys. Rev. B 90, 075202), on each method's anharmonic curves. All take HSE06's electron–phonon coupling with the bands within 26 meV of the edge, uncorrected for the cell's charge, and a point charge's Sommerfeld factor at HSE06's harmonic mean mass. That analysis is by our own code. There is no spin–orbit coupling, dispersion term, vibrational entropy or narrowing of the gap by vibrations.", "lab_check": {"result": "This kind missed most of the marks that were set before it was compared with measurements. Only its levels passed. The figures are HSE06's, mostly for Si, Ge and GaN, and no gate oxide or silicon nitride was checked.", "levels": "Passed in HSE06 and DD-r²SCAN, and missed in the other two. 55 of 57 were found, and missed by 0.13 eV on average (10% of the gap), and by up to 0.67. DD-r²SCAN's missed by 0.13, HISS's by 0.18 and r²SCAN's by 0.28. Differences within a host missed by 0.14 eV, which is 90% of their mean size, though those over 0.2 eV had the right sign in 93% of pairs. The only three in oxides (Ga₂O₃ and ZnO) were all about 0.4 eV too shallow (34 to 71% of their depth). HSE06's gaps of GaN and AlN are 8% too narrow, and the other hybrids' 5 to 16% too wide. Oxides' gaps may be further off.", "relaxation_energies": "Missed. 20 were too large by 0.17 eV on average (53% of the measured mean), as an offset and not a factor, and the other hybrids' were larger still. In GaN about 0.07 eV of that comes from how the measured ones are defined. Changes within a host were good to 28%, and those over 0.1 eV had the right sign in 96% of pairs. Ten phonon energies were 37% too low, largely as they leave out the ions beyond the cell.", "light": "Missed. All 16 energies were too low, by 0.45 eV on average (17%; DD-r²SCAN's missed by 12% and HISS's by 11%) and by up to 1.3 in ZnO, though changes over 0.2 eV within a host all had the right sign. Ten widths in GaN were within 11% on average, but their order was unreliable.", "cross_sections": "Missed badly. 30 of 44 got a value. The 16 that release under three times their relaxation energy were off by a median factor of 10, and by up to 10⁵. The other 14 were off by a median factor of about 6,000, and by up to 10¹⁰ or more, nearly all too low, as were all 7 at attractive centres.", "barriers": "Missed. The cross-sections' own had a value for only 11, which missed by 0.02 eV on average, or as much as their size. Of the 16 classical barriers on the curves, 8 were under 0.1 eV, and the rest were 0.12 to 2.3 eV. So a high barrier or a small cross-section here doesn't show that the real capture is slow."}, "known_error": "A random sample, of 69 levels of 25 defects, was repeated in HSE06 in a cell about twice as large, at one k-point. In gaps over 2 eV the levels moved by 0.3% of the gap on average, the relaxation energies by 1.5% of their mean and the barriers by 5% of theirs. In narrower gaps those were 1.3%, 7% and 27%, the last mostly in a few cases. Cross-sections typically moved under twofold, but at worst by over 10⁵ (in Ge). By the later, fuller set of those repeats, about one in nine distances between the minima, and one in seven Huang–Rhys factors, moved by 10% or more. Searching 26 crossings in all coordinates changed their barriers by about 20% of their mean, and lowered 5 by over 0.1 eV. In a small cell, VASP's HSE06 repeated 172 sums of the two relaxation energies to 0.3% of their mean in the wider gaps, and to 0.5% in the narrower. In one more it ended in another electronic state, and was 55% higher. A barrier that rests on an extended curve is rough. Searching 47 defects again, with three times the random moves, found a state that was over 0.1 eV lower at 5 of their 154 stable charges (3%), all in oxides.", "definitions": "Q is the mass-weighted distance along the straight line from the higher charge's minimum (x = 0) to the lower's (x = 1). A charge's relaxation energy is its energy at the other's structure above its own minimum. Its phonon energy is from the cell's curvature along Q about that minimum, and its Huang–Rhys factor counts the phonons in its relaxation. A barrier on the curves is the least classical energy at which the two states meet, with the carrier at its band's edge. Tunnelling or a crossing off the line can make a real activation energy far lower, and a repulsive centre's field adds to it. Marcus's is (released − λ)²/4λ, for the mean relaxation energy λ, where the two are within twofold. A capture is inverted if it releases more than the final charge's relaxation energy. Light's energies are vertical ones, between the level and that band's edge. They're given where they lie in the gap and both charges keep the carrier on the defect, and don't show that it glows. A width is at half height, for a Gaussian. It takes one vibration along the line for all those in the cell, and so is narrower than they would give wherever soft and stiff ones both take part. A cross-section is for direct capture by many phonons alone, into one final structure, and is the coefficient over √(3kT/m), with the density-of-states mass. It leaves out capture through excited or hydrogen-like states, other vibrations, Auger capture and light, so a real one can be far larger. The carrier is taken to be in its band, though many oxides trap holes by themselves. A host's atom between the sites, with an empty site beside it, has sometimes just swung aside by about 1 Å, with its bonds whole. A small v is a vacancy.", "notes_with_values_in_HSE06_unless_they_name_another_method": ["Some of these results are doubtful; see the notes after them."], "band_gap_eV": {"HSE06": 5.77, "DD-r²SCAN": 6.95, "HISS": 6.62, "r²SCAN": 4.99}, "level_above_valence_band_eV": {"HSE06": 3.99, "DD-r²SCAN": 4.68, "HISS": 4.58, "r²SCAN": 2.64}, "distance_between_the_minima_u½Å": {"HSE06": 1.58, "DD-r²SCAN": 1.46, "HISS": 1.55, "r²SCAN": 5.17}, "longest_move_of_an_atom_Å": {"HSE06": 0.23, "DD-r²SCAN": 0.17, "HISS": 0.22, "r²SCAN": 0.73}, "part_of_each_relaxation_energy_from_ions_beyond_the_cell_eV": 0.21, "states": [{"charge": -2, "net_spin_μB": 1, "structure_in_HSE06": "One N lies between the sites, with 3 Si at 1.76 to 1.83 Å and 3 N at 2.07 to 2.30 Å.", "relaxation_energy_eV": {"HSE06": 1.27, "DD-r²SCAN": 1.32, "HISS": 1.38, "r²SCAN": 1.42}, "phonon_energy_meV": {"HSE06": 61, "DD-r²SCAN": 68, "HISS": 65, "r²SCAN": 39}, "Huang_Rhys_factor": {"HSE06": 19.0, "DD-r²SCAN": 18.0, "HISS": 20.0, "r²SCAN": 33.0}}, {"charge": -3, "net_spin_μB": 0, "structure_in_HSE06": "One N lies between the sites, with 3 Si at 1.75 Å and 1 N at 2.27 Å.", "relaxation_energy_eV": {"HSE06": 1.4, "DD-r²SCAN": 1.48, "HISS": 1.53, "r²SCAN": 2.1}, "phonon_energy_meV": {"HSE06": 63, "DD-r²SCAN": 71, "HISS": 68, "r²SCAN": 62}, "Huang_Rhys_factor": {"HSE06": 20.0, "DD-r²SCAN": 20.0, "HISS": 21.0, "r²SCAN": 32.0}}], "electron_capture": {"reaction": "N_i(-2) + e⁻ → N_i(-3)", "centre": "repulsive", "energy_released_eV": {"HSE06": 1.78, "DD-r²SCAN": 2.27, "HISS": 2.04, "r²SCAN": 2.35}, "barrier_on_the_curves_eV": {"HSE06": 0.02, "HISS": 0.04, "r²SCAN": 0.06}, "Marcus's_barrier_eV": {"HSE06": 0.04, "DD-r²SCAN": 0.13, "HISS": 0.06, "r²SCAN": 0.05}, "emitted_light_eV": {"HSE06": 0.37, "DD-r²SCAN": 0.79, "HISS": 0.52, "r²SCAN": 0.25}, "absorbed_light_that_frees_the_carrier_eV": {"HSE06": 3.04, "DD-r²SCAN": 3.59, "HISS": 3.43, "r²SCAN": 3.77}, "doubts_on_the_cross_section": "With the coupling at N_i(-2) instead, HSE06 gives 3.5e-22 cm². A point charge overstates the repulsion of so heavy or weakly screened a carrier.", "direct_multiphonon_cross_section_at_300_K_cm²": {"HSE06": 6.7e-21, "DD-r²SCAN": 1.3e-21, "HISS": 4.2e-21}, "its_range_among_the_hybrids_in_decades": 0.7, "in_HSE06": {"coupling_eV_per_u½Å": 0.016, "coupling_taken_at": "N_i(-3)", "Sommerfeld_factor_at_300_K": 1.1e-05, "coefficient_at_300_K_cm³_per_s": 9.2e-14, "cross_section_cm²": {"150 K": 2e-22, "450 K": 3.4e-20}, "its_activation_energy_near_300_K_eV": 0.11}}, "hole_capture": {"reaction": "N_i(-3) + h⁺ → N_i(-2)", "centre": "attractive", "energy_released_eV": {"HSE06": 3.99, "DD-r²SCAN": 4.68, "HISS": 4.58, "r²SCAN": 2.64}, "barrier_rests_on_an_extended_curve_in": "HSE06, DD-r²SCAN, HISS and r²SCAN", "barrier_on_the_curves_eV": {"DD-r²SCAN": "over 2.5", "HISS": "over 2.5", "r²SCAN": "0.6 to 1.2, by where the extension begins"}, "Marcus's_barrier_eV": {"HSE06": 1.32, "DD-r²SCAN": 1.92, "HISS": 1.68, "r²SCAN": 0.11}, "emitted_light_eV": {"HSE06": 2.72, "DD-r²SCAN": 3.36, "HISS": 3.2, "r²SCAN": 1.22}, "its_width_at_0_K_eV": {"HSE06": 0.68, "DD-r²SCAN": 0.72, "HISS": 0.72}, "absorbed_light_that_frees_the_carrier_eV": {"HSE06": 5.39, "DD-r²SCAN": 6.16, "HISS": 6.11, "r²SCAN": 4.74}, "doubts_on_the_cross_section": "In HSE06 the capture releases over three times its relaxation energy, where one vibration gives far too little, and other routes usually take over. An attractive centre often captures much faster through its hydrogen-like states.", "direct_multiphonon_cross_section_at_300_K_cm²": {"HSE06": "under 1e-24", "DD-r²SCAN": "under 1e-24", "HISS": "under 1e-24"}, "in_HSE06": {"coupling_eV_per_u½Å": 0.022, "coupling_taken_at": "N_i(-2)", "Sommerfeld_factor_at_300_K": 62.0}}, "agreement_between_methods": {"the_level_lies": {"in the gap's upper half": "HSE06, DD-r²SCAN, HISS and r²SCAN"}, "the_lower_barrier_on_the_curves_is": {"the electron's": "HSE06, DD-r²SCAN and HISS"}, "the_electron's_capture_is": {"inverted": "HSE06, DD-r²SCAN, HISS and r²SCAN"}, "the_hole's_capture_is": {"inverted": "HSE06, DD-r²SCAN, HISS and r²SCAN"}, "range_of_λ_among_the_hybrids_as_percent_of_its_mean": 9}, "atoms_in_HSE06": {"orbital_that_takes_the_carrier": "By Löwdin's projections at x = 0.5 and one k-point, which can make like atoms differ, it has 48% on N1 (mostly p), 30% on N2 (mostly p) and 8% on N3 (mostly p), and 1% on the half of the atoms that is furthest from the defect.", "bonds_and_near_distances_that_change_most_Å_from_-2_to_-3": ["N1–N2 2.07 → 2.28", "Si3–N1 1.833 → 1.748", "Si3–N6 1.891 → 1.951", "N5–Si1 1.851 → 1.910", "Si4–N7 1.767 → 1.807", "Si2–N4 1.833 → 1.873", "Si2–N1 1.784 → 1.746"], "columns": "atom | place at x = 0, in Å from the defect's middle | move to x = 1, in Å | moments at x = 0 and 1, in μB | Bader charges likewise", "nearest_atoms": ["N1 | 0.00 0.00 0.00 | 0.02 0.14 -0.18 | 0.45 0.00 | -1.95 -2.36", "Si1 | -1.00 -1.30 -0.65 | 0.03 0.07 0.03 | 0.02 0.00 | 3.19 3.17", "Si2 | -1.18 1.17 0.65 | 0.01 -0.07 0.00 | 0.03 0.00 | 3.18 3.17", "Si3 | 1.52 0.82 0.61 | -0.06 -0.01 -0.07 | 0.03 0.00 | 3.18 3.17", "N2 | -1.79 -0.57 0.87 | -0.07 -0.02 0.01 | 0.31 0.00 | -2.08 -2.31", "N3 | 2.13 -0.06 -0.86 | 0.16 -0.02 0.00 | 0.08 0.00 | -2.32 -2.35", "Si4 | -1.23 1.22 -2.18 | 0.04 -0.02 0.05 | 0.00 0.00 | 3.18 3.18", "N4 | -2.05 1.76 2.15 | -0.01 -0.01 0.01 | 0.00 0.00 | -2.38 -2.37", "N5 | -2.40 -2.50 -0.76 | 0.02 -0.01 0.00 | 0.00 0.00 | -2.37 -2.36", "N6 | 3.06 1.92 0.69 | -0.01 0.02 -0.01 | 0.00 0.00 | -2.36 -2.35"]}, "curves_in_HSE06": {"columns": "x | Q in u½Å | the cell's energy in eV above its own minimum, of N_i(-2) | of N_i(-3). Brackets mark a point that the curve leaves out, as one charge's electrons are changing their state there or before it, and a dash one that wasn't obtained.", "points": ["-1.52 | -2.41 | 2.573 | (5.892)", "-1.11 | -1.76 | 1.396 | (4.752)", "-0.73 | -1.16 | 0.602 | 3.433", "-0.36 | -0.57 | 0.143 | 2.177", "0.00 | 0.00 | 0.000 | 1.198", "0.25 | 0.40 | 0.069 | 0.677", "0.50 | 0.79 | 0.272 | 0.302", "0.75 | 1.19 | 0.605 | 0.076", "1.00 | 1.58 | 1.061 | 0.000", "1.34 | 2.12 | 1.866 | 0.140", "1.71 | 2.70 | 2.927 | 0.599", "2.08 | 3.29 | (4.004) | 1.398", "2.47 | 3.92 | – | 2.596"]}, "host_crystal": {"primitive_cell_Å": ["0.0000 0.0000 -2.9061", "3.8027 -6.5865 0.0000", "-7.6055 0.0000 0.0000"], "supercell_matrix": [[0, 2, 1], [0, 1, -1], [-4, -1, 0]], "nearest_image_Å": 13.2, "means_over_directions_in_r²SCAN": {"optical_permittivity": 4.02, "static_permittivity": 7.75, "mean_longitudinal_optical_phonon_meV": 130}, "masses_of_one_band_and_valley_in_HSE06": {"electron": {"density_of_states": 0.71, "harmonic_mean": 0.47}, "hole": {"density_of_states": 1.0, "harmonic_mean": 0.96}}}, "notes_on_the_results": {"notes_with_values_in_HSE06_unless_they_name_another_method": ["N_i(-2) is never the lowest charge (a negative U), by at least 0.57 eV: -1 and -3 are equal at 3.57 eV from the valence band's edge.", "This N_i(-3) lies 1.00 eV above the lowest that was found at that charge, and so is metastable. The level between the two charges' lowest states is at 2.99 eV from the valence band's edge.", "In r²SCAN an atom ended over 0.25 Å from its start, so the values are for another structure than HSE06's.", "In r²SCAN the range of the hole's barrier includes an extension from a point at which two orbitals seem to mix, which tends to be too high.", "In r²SCAN the carrier changes its orbital on the defect between the minima. The curves keep to one orbital, so barriers beyond that change are less sure.", "In r²SCAN an atom moves by over 0.6 Å, so one straight vibration describes the change only roughly."]}, "run_times": ["HSE06 relaxation and search for lower electronic states in our DFT code, 4 runs (169 atoms): 14 to 32 s each on one H200.", "HSE06 in our DFT code: both charges' relaxations, the points of both curves, and the searches for lower electronic states (169 atoms): 107 s on one H200.", "HSE06 relaxation of the perfect supercell, and band edges in the primitive cell, in our DFT code (168 atoms): 27 s on one H200.", "HSE06 electron–phonon couplings with the band edges in our DFT code (169 atoms): 84 s on one H200.", "DD-r²SCAN in our DFT code: both charges' relaxations, the points of both curves, and the searches for lower electronic states (169 atoms): 137 s on one H200.", "DD-r²SCAN relaxation of the perfect supercell, and band edges in the primitive cell, in our DFT code (168 atoms): 17 s on one H200.", "HISS in our DFT code: both charges' relaxations, the points of both curves, and the searches for lower electronic states (169 atoms): 148 s on one H200.", "HISS relaxation of the perfect supercell, and band edges in the primitive cell, in our DFT code (168 atoms): 37 s on one H200.", "r²SCAN in our DFT code: both charges' relaxations, the points of both curves, and the searches for lower electronic states (169 atoms): 462 s on 32 vCPUs (Intel Xeon).", "r²SCAN relaxation of the perfect supercell, and band edges in the primitive cell, in our DFT code (168 atoms): 12 s on 32 vCPUs (AMD EPYC)."]}